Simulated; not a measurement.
{"formula": "MnPd5Ga", "space_group": "P4/mmm", "property": "magnetic moments under pressure", "method": {"name": "r²SCAN, from cells of slightly less and more volume with the shape and atoms relaxed, at 0 K", "program": "dft", "known_error": "In our tests of r²SCAN on three strongly magnetic metals, the net moment's fall with pressure was within 12% of the measured one in two of them, but three times too small in YFe₂, and in 29 crystals whose d ln m/d ln V was 1 or more, another meta-GGA found no magnetic order in half, and typically differed by a factor of two in the rest."}, "notes": ["The remaining notes are on the crystal's structure and ground state.", "r²SCAN can give a metal moments that are too large, or that the real one lacks, and can choose the wrong order."], "structure": {"cell": {"a": 3.984, "c": 6.858}, "sites": [["Mn", "1a", 0, 0, 0], ["Pd", "1c", 0.5, 0.5, 0], ["Pd", "4i", 0, 0.5, 0.2794], ["Ga", "1d", 0.5, 0.5, 0.5]], "relaxed_in": "r²SCAN", "starting_structure": "a calculated one from the Alexandria database"}, "values": {"log_moment_slope_with_log_volume": 0.24, "hydrostatic_bulk_modulus_GPa": 150}, "ground_state": {"method": "r²SCAN", "program": "dft", "energy_above_hull_meV_per_atom": 67, "magnetic_order": "antiferromagnetic"}, "notes_on_the_results": {"notes": ["With 2% less and more volume (steps of 0.02 in ln V), and the shape and atoms relaxed, in the same magnetic order, the pressure changes by +3.15 and −2.84 GPa, which is a bulk modulus of 150 GPa. Each 1% of volume changes a by 0.36% and c by 0.28%.", "The integral of the spin density's size, which is 0.70 μB per atom, changes by −0.51% when squeezed and by +0.47% when stretched, so d ln m/d ln V is 0.24."]}, "run_times": {"this_property": ["r²SCAN relaxation in a fixed cell, 5 runs (14 atoms, 392 k-points, spin-polarised): from 28 s (1 step) to 44 s (3 steps) on 16 vCPUs (Intel Xeon), summing to 2.8 min."]}}